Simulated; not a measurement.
{"formula": "LaCo5", "space_group": "Imma", "property": "surface energy and work function", "of": {"face": "(1 1 0)", "termination": "half a plane of Co, with Co at 0.52 Å and LaCo2 at 1.47 Å beneath it as cut"}, "method": {"name": "r²SCAN on a slab", "program": "dft"}, "notes": ["The cut leaves half of one plane on each side, and a face that ends in a whole plane can have very different values.", "The cut breaks 30.0 Co–Co (2.38 to 2.61 Å), 26.7 La–Co (3.04 to 3.31 Å) and 3.3 La–La (3.90 Å) bonds per nm², for the two new faces together.", "The slab is bare and stoichiometric. A learned potential (PET-OMat) chose its cut and starting positions, from which r²SCAN relaxed it.", "The remaining notes are on the crystal's structure and ground state.", "r²SCAN puts the magnetic metals Cr, Fe and Co too low in energy beside many of their compounds, so one that has been made can seem unstable, most of all where that element is among its competing phases.", "r²SCAN can give a metal moments that are too large, or that the real one lacks, and can choose the wrong order."], "caution": "Some of these results are doubtful; see the notes after them.", "structure": {"cell": {"a": 7.782, "b": 8.913, "c": 5.07}, "sites": [["La", "4e", 0, 0.25, 0.7221], ["Co", "4c", 0.25, 0.25, 0.25], ["Co", "8f", 0.2561, 0, 0], ["Co", "8h", 0, 0.0885, 0.2051]], "relaxed_in": "r²SCAN", "starting_structure": "a calculated one from the Materials Project", "slab": {"atoms": 48, "thickness_A": 11.7, "surface_cell": {"a": 6.44, "b": 9.63, "gamma": 75.3}}}, "values": {"surface_energy_J_per_m2": null, "work_function_eV": null}, "ground_state": {"method": "r²SCAN", "program": "dft", "energy_above_hull_meV_per_atom": 65, "magnetic_order": "ferromagnetic"}, "notes_on_the_results": {"notes": ["More than 3.5 Å below the face, neighbouring atoms move 0.6 Å against each other as the slab relaxes, so it may no longer be a piece of this crystal. So its figures are unreliable, and none is given as a value.", "The remaining notes are on the crystal's structure and ground state.", "The crystal's relaxation began in space group Imm2 with 12 atoms in the primitive cell, and ended within 0.03 Å of the higher symmetry of space group Imma."], "on_the_method": {"known_error": "None applies, since it gives no value."}}, "run_times": {"this_property": ["The learned potential PET-OMat, first guess at the structure, which DFT may not use (12 atoms): 8 s on 4 vCPUs (Intel Xeon).", "The learned potential PET-OMat, screening and relaxations of candidate slabs, 3 runs (at most 96 atoms): from 58 s (1 face) to 3.9 min (12 faces) on 16 vCPUs (AMD EPYC), summing to 6.0 min.", "r²SCAN relaxation in a fixed cell, 6 runs (spin-polarised, cell with vacuum): from 4.1 min (36 atoms, 36 k-points, 7 steps) to 24 min (48 atoms, 24 k-points, 20 steps) on 16 vCPUs (AMD EPYC), summing to 59 min.", "r²SCAN single point, 12 runs (spin-polarised): from 1.8 min (12 atoms, 1,215 k-points) to 14 min (72 atoms, 45 k-points, cell with vacuum) on 16 vCPUs (AMD EPYC), summing to 59 min.", "Together these used 33 vCPU-hours.", "These runs were for 6 cuts of its faces together."]}}